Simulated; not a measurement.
{"series": "Core levels after adsorption of H2S and the thiols, RSH, on Ru(0001), with a quarter layer of O in hcp hollows (2×2)", "what_changes": "the group R", "about": "These values are gathered from the members' own records, and the series may have further members that aren't given here. A pair of members is compared in the methods that have both. The methods disagree on it if two put it in opposite orders, each by more than any stated margin, and it's otherwise too close to tell if one is within that margin. Signs are counted likewise. A percentage is null where the mean size is within the margin. Agreement between methods doesn't show that they're right.", "quantities": [{"quantity": "S 2p3/2 binding energy from the Fermi level, in eV", "methods_and_checks": ["Plane-wave PAW DFT in VASP 6.6.1, as the difference of total energies with and without a core hole, corrected on a surface for the hole's periodic images. Each functional takes the same structure, which r²SCAN+rVV10 in our DFT code relaxed, mostly from a learned potential's proposal. Each element's binding energies are tied to one measured line, so the functionals' agreement on their size shows little, and it's their changes between members that test them. The runs have a frozen core, and on our test molecules r²SCAN's 2p shifts of Al, Si, P and S were on average 6 to 7% larger than all-electron PySCF's, by up to 0.6 eV, and some metals' were off by as large a share or more. A small shift whose initial- and final-state parts nearly cancel can be off by a larger one. A member with unlike atoms of an element gives the sort that its note names. Unless the quantity names an element, that atom can be of another element from one member to the next, as the one that binds comes first. Outside metals each face has its own zero, its vacuum level, so a change of binding energy between faces includes that of their potentials, and spectra wouldn't show it as it stands. Members can differ in their site and coverage, and their own records have the known errors."], "members": [{"member": "H2S", "note": "2p3/2 of S in H2S, bonded to 2 H, and to Ru of the surface", "r²SCAN": 163.76, "RPBE": 163.76, "PBEsol": 163.69}, {"member": "MeSH", "note": "2p3/2 of S in MeSH, bonded to H and C, and to Ru of the surface; its sort is unchecked against measurements", "r²SCAN": 163.44, "RPBE": 163.45, "PBEsol": 163.41}, {"member": "EtSH", "note": "2p3/2 of S in EtSH, bonded to H and C, and to Ru of the surface; its sort is unchecked against measurements", "r²SCAN": 163.28, "RPBE": 163.3, "PBEsol": 163.27}, {"member": "BuSH", "note": "2p3/2 of S in BuSH, bonded to H and C, and to Ru of the surface; its sort is unchecked against measurements", "r²SCAN": 163.32, "RPBE": 163.34, "PBEsol": 163.31}, {"member": "HexSH", "note": "2p3/2 of S in HexSH, bonded to H and C, and to Ru of the surface; its sort is unchecked against measurements", "r²SCAN": 163.34, "RPBE": 163.36, "PBEsol": 163.32}, {"member": "PhSH", "note": "2p3/2 of S in PhSH, bonded to H and C, and to Ru of the surface; its sort is unchecked against measurements", "r²SCAN": 163.54, "RPBE": 163.55, "PBEsol": 163.51}], "agreement": {"margin": 0.1, "all methods": {"on_each_member's_sign": {"agree": 6, "disagree": 0}, "on_each_pair's_order": {"agree": 9, "disagree": 0, "too_close_to_tell": 6}}, "RPBE against r²SCAN": {"on_each_member's_sign": {"agree": 6, "disagree": 0}, "on_each_pair's_order": {"agree": 10, "disagree": 0, "too_close_to_tell": 5}, "mean_difference": 0.0133, "mean_absolute_difference_as_percent_of_the_mean_size": 0.0, "mean_absolute_difference_in_changes_between_members_as_percent_of_their_mean_size": 4.4}, "PBEsol against r²SCAN": {"on_each_member's_sign": {"agree": 6, "disagree": 0}, "on_each_pair's_order": {"agree": 9, "disagree": 0, "too_close_to_tell": 6}, "mean_difference": -0.0283, "mean_absolute_difference_as_percent_of_the_mean_size": 0.0, "mean_absolute_difference_in_changes_between_members_as_percent_of_their_mean_size": 11.7}}}, {"quantity": "shift of the named atom's line from the free molecule's, in eV", "methods_and_checks": ["Plane-wave PAW DFT in VASP 6.6.1, as the difference of total energies with and without a core hole, corrected on a surface for the hole's periodic images. Each functional takes the same structure, which r²SCAN+rVV10 in our DFT code relaxed, mostly from a learned potential's proposal. Each element's binding energies are tied to one measured line, so the functionals' agreement on their size shows little, and it's their changes between members that test them. The runs have a frozen core, and on our test molecules r²SCAN's 2p shifts of Al, Si, P and S were on average 6 to 7% larger than all-electron PySCF's, by up to 0.6 eV, and some metals' were off by as large a share or more. A small shift whose initial- and final-state parts nearly cancel can be off by a larger one. A member with unlike atoms of an element gives the sort that its note names. Unless the quantity names an element, that atom can be of another element from one member to the next, as the one that binds comes first. Outside metals each face has its own zero, its vacuum level, so a change of binding energy between faces includes that of their potentials, and spectra wouldn't show it as it stands. Members can differ in their site and coverage, and their own records have the known errors."], "members": [{"member": "H2S", "note": "2p3/2 of S in H2S, bonded to 2 H, and to Ru of the surface; counted from free H2S's S bonded to 2 H", "r²SCAN": -1.23, "RPBE": -1.42, "PBEsol": -1.2}, {"member": "MeSH", "note": "2p3/2 of S in MeSH, bonded to H and C, and to Ru of the surface; counted from free MeSH's S bonded to H and C; its sort is unchecked against measurements", "r²SCAN": -0.81, "RPBE": -0.98, "PBEsol": -0.79}, {"member": "EtSH", "note": "2p3/2 of S in EtSH, bonded to H and C, and to Ru of the surface; counted from free EtSH's S bonded to H and C; its sort is unchecked against measurements", "r²SCAN": -0.69, "RPBE": -0.84, "PBEsol": -0.64}, {"member": "BuSH", "note": "2p3/2 of S in BuSH, bonded to H and C, and to Ru of the surface; counted from free BuSH's S bonded to H and C; its sort is unchecked against measurements", "r²SCAN": -0.51, "RPBE": -0.66, "PBEsol": -0.47}, {"member": "PhSH", "note": "2p3/2 of S in PhSH, bonded to H and C, and to Ru of the surface; counted from free PhSH's S bonded to H and C; its sort is unchecked against measurements", "r²SCAN": -0.66, "RPBE": -0.78, "PBEsol": -0.62}], "agreement": {"margin": 0.1, "all methods": {"on_each_member's_sign": {"agree": 5, "disagree": 0}, "on_each_pair's_order": {"agree": 9, "disagree": 0, "too_close_to_tell": 1}}, "RPBE against r²SCAN": {"on_each_member's_sign": {"agree": 5, "disagree": 0}, "on_each_pair's_order": {"agree": 9, "disagree": 0, "too_close_to_tell": 1}, "mean_difference": -0.156, "mean_absolute_difference_as_percent_of_the_mean_size": 20.0, "mean_absolute_difference_in_changes_between_members_as_percent_of_their_mean_size": 10.1}, "PBEsol against r²SCAN": {"on_each_member's_sign": {"agree": 5, "disagree": 0}, "on_each_pair's_order": {"agree": 9, "disagree": 0, "too_close_to_tell": 1}, "mean_difference": 0.036, "mean_absolute_difference_as_percent_of_the_mean_size": 4.6, "mean_absolute_difference_in_changes_between_members_as_percent_of_their_mean_size": 4.4}}}, {"quantity": "shift from the substrate's own line, of a surface atom that the species has changed, in eV", "methods_and_checks": ["Plane-wave PAW DFT in VASP 6.6.1, as the difference of total energies with and without a core hole, corrected on a surface for the hole's periodic images. Each functional takes the same structure, which r²SCAN+rVV10 in our DFT code relaxed, mostly from a learned potential's proposal. Each element's binding energies are tied to one measured line, so the functionals' agreement on their size shows little, and it's their changes between members that test them. The runs have a frozen core, and on our test molecules r²SCAN's 2p shifts of Al, Si, P and S were on average 6 to 7% larger than all-electron PySCF's, by up to 0.6 eV, and some metals' were off by as large a share or more. A small shift whose initial- and final-state parts nearly cancel can be off by a larger one. A member with unlike atoms of an element gives the sort that its note names. Unless the quantity names an element, that atom can be of another element from one member to the next, as the one that binds comes first. Outside metals each face has its own zero, its vacuum level, so a change of binding energy between faces includes that of their potentials, and spectra wouldn't show it as it stands. Members can differ in their site and coverage, and their own records have the known errors."], "members": [{"member": "H2S", "note": "3d5/2 of surface Ru bonded to 9 Ru, and to S of the species", "r²SCAN": -0.35, "RPBE": -0.32, "PBEsol": -0.31}, {"member": "MeSH", "note": "3d5/2 of surface Ru bonded to 9 Ru, and to S of the species; its sort is unchecked against measurements", "r²SCAN": -0.34, "RPBE": -0.31, "PBEsol": -0.3}, {"member": "EtSH", "note": "3d5/2 of surface Ru bonded to 9 Ru, and to S of the species; its sort is unchecked against measurements", "r²SCAN": -0.35, "RPBE": -0.32, "PBEsol": -0.3}, {"member": "BuSH", "note": "3d5/2 of surface Ru bonded to 9 Ru, and to S of the species; its sort is unchecked against measurements", "r²SCAN": -0.35, "RPBE": -0.32, "PBEsol": -0.3}, {"member": "HexSH", "note": "3d5/2 of surface Ru bonded to 9 Ru, and to S of the species; its sort is unchecked against measurements", "r²SCAN": -0.34, "RPBE": -0.31, "PBEsol": -0.29}, {"member": "PhSH", "note": "3d5/2 of surface Ru bonded to 9 Ru, and to S of the species; its sort is unchecked against measurements", "r²SCAN": -0.36, "RPBE": -0.33, "PBEsol": -0.31}], "agreement": {"margin": 0.1, "all methods": {"on_each_member's_sign": {"agree": 6, "disagree": 0}, "on_each_pair's_order": {"agree": 0, "disagree": 0, "too_close_to_tell": 15}}, "RPBE against r²SCAN": {"on_each_member's_sign": {"agree": 6, "disagree": 0}, "on_each_pair's_order": {"agree": 0, "disagree": 0, "too_close_to_tell": 15}, "mean_difference": 0.03, "mean_absolute_difference_as_percent_of_the_mean_size": 8.6, "mean_absolute_difference_in_changes_between_members_as_percent_of_their_mean_size": null}, "PBEsol against r²SCAN": {"on_each_member's_sign": {"agree": 6, "disagree": 0}, "on_each_pair's_order": {"agree": 0, "disagree": 0, "too_close_to_tell": 15}, "mean_difference": 0.0467, "mean_absolute_difference_as_percent_of_the_mean_size": 13.4, "mean_absolute_difference_in_changes_between_members_as_percent_of_their_mean_size": null}}}, {"quantity": "C 1s binding energy from the Fermi level, in eV", "methods_and_checks": ["Plane-wave PAW DFT in VASP 6.6.1, as the difference of total energies with and without a core hole, corrected on a surface for the hole's periodic images. Each functional takes the same structure, which r²SCAN+rVV10 in our DFT code relaxed, mostly from a learned potential's proposal. Each element's binding energies are tied to one measured line, so the functionals' agreement on their size shows little, and it's their changes between members that test them. The runs have a frozen core, and on our test molecules r²SCAN's 2p shifts of Al, Si, P and S were on average 6 to 7% larger than all-electron PySCF's, by up to 0.6 eV, and some metals' were off by as large a share or more. A small shift whose initial- and final-state parts nearly cancel can be off by a larger one. A member with unlike atoms of an element gives the sort that its note names. Unless the quantity names an element, that atom can be of another element from one member to the next, as the one that binds comes first. Outside metals each face has its own zero, its vacuum level, so a change of binding energy between faces includes that of their potentials, and spectra wouldn't show it as it stands. Members can differ in their site and coverage, and their own records have the known errors."], "members": [{"member": "MeSH", "note": "1s of C in MeSH, bonded to 3 H and S; its sort is unchecked against measurements", "r²SCAN": 284.84, "RPBE": 284.84, "PBEsol": 284.76}, {"member": "EtSH", "note": "1s of C in EtSH, bonded to 2 H, C and S; its sort is unchecked against measurements", "r²SCAN": 284.9, "RPBE": 284.91, "PBEsol": 284.88}, {"member": "BuSH", "note": "1s of C in BuSH, bonded to 2 H, C and S; its sort is unchecked against measurements", "r²SCAN": 284.89, "RPBE": 284.89, "PBEsol": 284.87}, {"member": "HexSH", "note": "1s of C in HexSH, bonded to 2 H, C and S; its sort is unchecked against measurements", "r²SCAN": 284.87, "RPBE": 284.87, "PBEsol": 284.85}, {"member": "PhSH", "note": "1s of C in PhSH, bonded to 2 C and S; its sort is unchecked against measurements", "r²SCAN": 284.75, "RPBE": 284.71, "PBEsol": 284.78}], "agreement": {"margin": 0.1, "all methods": {"on_each_member's_sign": {"agree": 5, "disagree": 0}, "on_each_pair's_order": {"agree": 0, "disagree": 0, "too_close_to_tell": 10}}, "RPBE against r²SCAN": {"on_each_member's_sign": {"agree": 5, "disagree": 0}, "on_each_pair's_order": {"agree": 3, "disagree": 0, "too_close_to_tell": 7}, "mean_difference": -0.006, "mean_absolute_difference_as_percent_of_the_mean_size": 0.0, "mean_absolute_difference_in_changes_between_members_as_percent_of_their_mean_size": null}, "PBEsol against r²SCAN": {"on_each_member's_sign": {"agree": 5, "disagree": 0}, "on_each_pair's_order": {"agree": 0, "disagree": 0, "too_close_to_tell": 10}, "mean_difference": -0.022, "mean_absolute_difference_as_percent_of_the_mean_size": 0.0, "mean_absolute_difference_in_changes_between_members_as_percent_of_their_mean_size": null}}}]}